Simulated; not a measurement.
{"formula": "MoCo3", "space_group": "P6_3/mmc", "property": "surface energy and work function", "of": {"face": "(1 0 -1 1)", "termination": "2 Co, with MoCo at 1.01 Å beneath it as cut"}, "method": {"name": "r²SCAN on a slab", "program": "dft", "known_error": "In our r²SCAN tests on four faces of Fe and Ni, work functions were 0.25 to 1.0 eV too low, and Fe's mean surface energy matched measurement; other magnets' are untested."}, "notes": ["The slab was started in the crystal's magnetic order, and no other was tried at the face.", "The surface stress is rough: in our test on one face of a metal, it went from 0.8 to 1.9 N/m with the mesh and the thickness.", "The moments are sizes, for each element's outermost atoms, however deep those lie. Each is within a sphere whose radius is about 0.4 of its atom's shortest bond, so a change in that bond at the face changes the value by that alone.", "The cut breaks 32.7 Co–Co (2.50 to 2.61 Å) and 32.7 Mo–Co (2.54 to 2.56 Å) bonds per nm², for the two new faces together.", "The slab is bare and stoichiometric. A learned potential (PET-OMat) chose its cut and starting positions, from which r²SCAN relaxed it. A reconstruction may have been missed, and no other thickness was tried.", "The remaining notes are on the crystal's structure and ground state.", "r²SCAN puts the magnetic metals Cr, Fe and Co too low in energy beside many of their compounds, so one that has been made can seem unstable, most of all where that element is among its competing phases.", "A non-collinear magnetic order, of which none was calculated, may be lower.", "r²SCAN can give a metal moments that are too large, or that the real one lacks, and can choose the wrong order."], "caution": "The crystal's structure or ground state is in some doubt; see the notes after the results.", "structure": {"cell": {"a": 5.076, "c": 4.132}, "sites": [["Mo", "2c", "1/3", "2/3", 0.25], ["Co", "6h", 0.8374, 0.6748, 0.25]], "relaxed_in": "r²SCAN", "starting_structure": "a measured one from the Crystallography Open Database", "slab": {"atoms": 64, "thickness_A": 12.1, "surface_cell": {"a": 6.58, "b": 9.65, "gamma": 74.4}}}, "values": {"surface_energy_J_per_m2": 2.95, "work_function_eV": 4.62, "tensile_surface_stress_averaged_over_directions_N_per_m": 2.3, "outer_atoms_move_out_from_slab_middle_A": {"Co": -0.07}, "moment_within_spheres_of_topmost_atoms_μB": {"Co": 1.83}, "their_moment_within_spheres_in_the_crystal_μB": {"Co": 1.26}}, "ground_state": {"method": "r²SCAN", "program": "dft", "energy_above_hull_meV_per_atom": 102, "magnetic_order": "antiferromagnetic"}, "notes_on_the_results": {"notes": ["Another cut of this face gives 3.03 J/m².", "The remaining notes are on the crystal's structure and ground state.", "In its magnetic order, a distortion strains the crystal by up to 0.9% and shifts atoms by up to 0.01 Å, which is averaged out in the structure that is given."]}, "run_times": {"this_property": ["The learned potential PET-OMat, first guess at the structure, which DFT may not use (16 atoms): 11 s on 4 vCPUs (AMD EPYC).", "The learned potential PET-OMat, screening and relaxations of candidate slabs, 3 runs (at most 96 atoms): from 27 s (1 face) to 2.7 min (9 faces) on 16 vCPUs, summing to 3.6 min.", "r²SCAN relaxation in a fixed cell, 4 runs (spin-polarised, cell with vacuum): from 6.5 min (48 atoms, 40 k-points, 4 steps) to 33 min (64 atoms, 24 k-points, 7 steps) on 16 vCPUs, summing to 77 min.", "r²SCAN single point, 5 runs (spin-polarised): from 72 s (16 atoms, 1,232 k-points) to 10 min (48 atoms, 77 k-points, cell with vacuum) on 16 vCPUs, summing to 21 min.", "r²SCAN single point, 2 runs (64 atoms, 54 k-points, spin-polarised, cell with vacuum): 16 to 17 min each on 32 vCPUs (AMD EPYC).", "Together these used 45 vCPU-hours.", "These runs were for 4 cuts of its faces together."]}}